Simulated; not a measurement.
{"formula": "BaPdF5", "space_group": "C2/c", "property": "band gap and magnetic moments under pressure", "method": {"name": "r²SCAN, from cells of slightly less and more volume with the shape and atoms relaxed, at 0 K", "program": "dft", "known_error": "In our tests of r²SCAN on nine mostly stiff crystals without moments, the gap's dE/d ln V was on average 1.0 eV from the measured one and its dE/dP 7 meV per GPa, though a soft crystal's error per GPa can be many times that, and those tests say nothing of a magnet's slopes."}, "notes": ["The remaining notes are on the crystal's structure and ground state.", "r²SCAN can choose the wrong magnetic order, or give one to a crystal that really has none."], "caution": "Some of these results are doubtful; see the notes after them.", "structure": {"cell": {"a": 8.853, "b": 5.747, "c": 8.896, "beta": 114.31}, "sites": [["Ba", "4e", 0, 0.4901, 0.25], ["Pd", "4a", 0, 0, 0], ["F", "4e", 0, 0.9824, 0.25], ["F", "8f", 0.1242, 0.2919, 0.5508], ["F", "8f", 0.1924, 0.194, 0.1148]], "relaxed_in": "r²SCAN", "starting_structure": "a calculated one from the Alexandria database"}, "values": {"gap_slope_with_pressure_meV_per_GPa": -19.0, "gap_slope_with_log_volume_eV": 0.7, "least_direct_gap_slope_with_log_volume_eV": 0.35, "log_moment_slope_with_log_volume": 0.31, "hydrostatic_bulk_modulus_GPa": 36.8}, "ground_state": {"method": "r²SCAN", "program": "dft", "energy_above_hull_meV_per_atom": 15, "band_gap_eV": 1.21, "magnetic_order": "antiferromagnetic"}, "notes_on_the_results": {"notes": ["With 2% less and more volume (steps of 0.02 in ln V), and the shape and atoms relaxed, in the same magnetic order, the pressure changes by +0.79 and −0.68 GPa, which is a bulk modulus of 36.8 GPa. Each 1% of volume changes a by 0.39%, b by 0.39% and c by 0.11%, and the angles too.", "The r²SCAN gap changes by −14 meV when squeezed and by +14 meV when stretched, so dE/d ln V is 0.70 eV and dE/dP is −19.0 meV per GPa.", "The least direct gap changes by −7 meV when squeezed and by +7 meV when stretched, so its dE/d ln V is 0.35 eV and its dE/dP is −9.4 meV per GPa.", "The integral of the spin density's size, which is 0.09 μB per atom, changes by −0.62% when squeezed and by +0.61% when stretched, so d ln m/d ln V is 0.31.", "In this method a strain lowers the structure's energy, so it is mechanically unstable, and these results are for it with its symmetry kept.", "A slope of under 1 eV in the volume is within the method's error, so even its sign is unsure.", "The remaining notes are on the crystal's structure and ground state.", "Another structure of this formula, one built by analogy with a form of HgPdF₅, in space group P-1, lies 13 meV per atom below the crystal.", "Without a U, the gap in r²SCAN of a compound with moments on an open d shell can be several times too narrow."]}, "run_times": {"this_property": ["r²SCAN relaxation in a fixed cell, 9 runs (14 atoms, 192 k-points, spin-polarised): from 22 s (1 step) to 75 s (4 steps) on 16 vCPUs, summing to 6.0 min.", "r²SCAN single point with band energies, 3 runs (14 atoms, 192 k-points, bands at 82 k-points, spin-polarised): 23 to 35 s each on 16 vCPUs (AMD EPYC), summing to 85 s.", "Together these used 2.0 vCPU-hours."]}}